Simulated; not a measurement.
{"formula": "Rb2Ca2O3", "space_group": "P2_1/c", "property": "refractive index and optical absorption", "method": {"name": "r²SCAN by independent particles, moved to HSE06's gap, without excitons, local fields, phonons or spin–orbit coupling", "program": "dft", "known_error": "In our tests on 54 crystals with direct gaps over 1.2 eV, it missed the refractive index measured below the gap by 3% on average, while Abbe numbers were about a quarter too high, and absorption near the edge was often only half the measured."}, "notes": ["The onsets share the error of HSE06's gap. In our tests on 150 semiconductors to which it gave 1 to 4 eV, HSE06 missed the measured gap by 0.3 eV on average, and was up to about 1 eV too narrow in ionic ones.", "The remaining notes are on the crystal's structure and ground state.", "The gap in r²SCAN is typically 20 to 30% too narrow, by our tests."], "values": {"refractive_index_at_long_wavelengths": 1.72, "electronic_permittivity": 2.95, "refractive_index_at_589_nm": 1.75, "refractive_index_at_589_nm_by_polarisation": {"at 40° from c": 1.74, "along b": 1.75, "at 15° from a": 1.76}, "birefringence_at_long_wavelengths": 0.019, "birefringence_at_589_nm": 0.02, "abbe_number": 30, "onset_of_direct_absorption_at_1_per_μm_eV": 4.36, "onset_above_band_gap_eV": 0.48, "onset_of_direct_absorption_at_10_per_μm_eV": 5.21, "direct_absorption_at_589_nm_per_μm": 0, "efficiency_of_an_ideal_solar_cell_0.5_μm_thick_by_direct_absorption_percent": 0.0}, "structure": {"cell": {"a": 6.64, "b": 7.002, "c": 6.899, "beta": 115.44}, "sites": [["Rb", "4e", 0.1806, 0.1448, 0.4272], ["Ca", "4e", 0.3342, 0.616, 0.5712], ["O", "2a", 0, 0, 0], ["O", "4e", 0.4095, 0.6203, 0.2778]], "relaxed_in": "r²SCAN", "starting_structure": "a calculated one, made by putting other elements into a structure from the Materials Project or the Crystallography Open Database and relaxing it with the learned potential PET-OMat"}, "ground_state": {"method": "r²SCAN", "program": "dft", "energy_above_hull_meV_per_atom": 65, "magnetic_order": "none"}, "notes_on_the_results": {"notes": ["Every transition is moved up by 0.87 eV, which makes the least direct gap 3.95 eV, as in HSE06. The band gap in HSE06 is 3.88 eV, and without phonons nothing is absorbed between the two.", "The transition across r²SCAN's least direct gap, at Γ, is weak: its Kane energy 2|p|²/m is 0.14 eV, as a mean over polarisations. The first transition at that point whose mean Kane energy is 1 eV or more lies 0.65 eV higher.", "Direct absorption that is under 1 per μm, but can still matter in a thick piece, begins at the least direct gap of 3.95 eV.", "Some polarisation reaches 1 per μm at 4.24 eV, and at 4.43 eV all of them do, a spread of 0.19 eV. The first polarisation lies along b and the last at 12° from c, 90° apart.", "Up to 11 eV, the mean ε₂, smoothed by 0.1 eV, has a peak of 3.6 at 7.2 eV."]}, "run_times": {"this_property": ["HSE06 single point with band energies (14 atoms, 20 k-points, bands at 7 k-points): 16 s on 16 vCPUs (AMD EPYC).", "r²SCAN single point with independent-particle optics (14 atoms, 60 k-points, 30-point k-mesh for the optics, 132 bands, k·p interpolation between the k-points): 78 s on 4 vCPUs (Intel Xeon).", "r²SCAN single point with independent-particle optics (14 atoms, 60 k-points, 1 k-point for the optics, 47 empty bands): 30 s on 4 vCPUs (Intel Xeon).", "Together these used 11 vCPU-minutes."]}}